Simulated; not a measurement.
{"material": "amorphous Hf₀.₉Ca₀.₁O₁.₁₆N₀.₅ on 4H-SiC", "family": "amorphous insulators on GaN and silicon carbide", "design": {"channel": "4H-SiC", "host": "Hf", "guest": "Ca", "share": 0.1, "nitrogen": 0.3}, "what": "one cell of amorphous Hf₀.₉Ca₀.₁O₁.₁₆N₀.₅", "formula": "Ca4Hf36N20O46", "method": "Quenched from the melt with the learned potential PET-MAD, which also gave the vibrations, and relaxed with its cell in r²SCAN (our DFT code). The gap with vibrations is from one snapshot, so its difference from the gap at rest is noisy. A gap is at Γ. It passes over one filled level for every 20 anions, and up to as many empty ones that are spread over fewer than ten atoms. The optical permittivity is from r²SCAN in VASP.", "check_against_measurements": {"summary": "Barriers for holes were compared with 18 photoemission values from three groups, mostly of simple oxides on GaN. A change of insulator within one group's values was 0.63 eV off, against 1.03 eV for predicting no change, but among the metal oxides alone it was hardly better than predicting no change. Barriers for electrons failed the same check (1.6 eV off, no better than no change), and oxynitrides, the interface's own dipole and the other properties are unchecked.", "properties": {"barrier for holes": {"bar": "missed, with an error in a change of 0.63 eV, where 0.5 was allowed and predicting no change gives 1.03", "least_change_taken_as_resolved": "0.65 eV"}}, "failed": {"barrier for electrons": "an error in a change of 1.63 eV, against a bar of 0.50 and 1.60 for predicting no change"}}, "known_limit": "Against 12 measured cases on GaN and SiC, ten of this method's conduction edges were within about 0.8 eV, as often high as low. MgO's was about 3 eV too low, and that of an oxide of Al and Ti 1.5 eV too high. So a change in the barrier for electrons between insulators was no better than predicting none.", "caveats": ["By our own rule, a cell is partly crystallised if its cations' strongest Bragg peak is over half a perfect crystal's. Glassy ones have 0.15 to 0.4 of it, and some lie between.", "The hybrid's gaps of these glasses can miss those of real films by about 2 eV either way. Silica's is 9.9 eV against a measured 8.9 (Afanas'ev and Stesmans, 2000), and MgO's barriers on GaN are 2.3 eV for holes and 0.1 for electrons, against a measured 1.2 and 2.8 (Supardan and colleagues, 2019)."], "quench_ps": 13.8, "partly_crystallised": false, "density_g_cm3": 8.962, "optical_permittivity_zz": 4.933, "gap_ev": {"r2scan": 3.35, "hse06": 4.202, "dielectric_dependent_pbe0": 4.571, "dielectric_dependent_pbe0_with_vibrations": 4.206}, "cations": {"Ca": {"anions_around": 5.75, "median_bond_angstrom": 2.44}, "Hf": {"anions_around": 6.0, "median_bond_angstrom": 2.118}}, "largest_force_left_ev_angstrom": 0.042, "structure_from_learned_potential": {"lattice_angstrom": [[11.25, 0.0, 0.0], [0.0, 11.25, 0.0], [0.0, 0.0, 11.25]], "sites_fractional": [["O", 0.3714, 0.7053, 0.7949], ["Ca", 0.859, 0.0188, 0.7168], ["Hf", 0.1865, 0.9539, 0.639], ["Hf", 0.4261, 0.6802, 0.6293], ["Hf", 0.0187, 0.6342, 0.0906], ["Hf", 0.0777, 0.2319, 0.7618], ["O", 0.6029, 0.4926, 0.432], ["O", 0.2521, 0.8128, 0.3774], ["O", 0.0795, 0.8052, 0.5936], ["N", 0.8021, 0.4576, 0.5901], ["O", 0.0843, 0.3174, 0.5837], ["O", 0.9031, 0.851, 0.8256], ["Hf", 0.2773, 0.8214, 0.1863], ["Hf", 0.5765, 0.1003, 0.609], ["N", 0.8599, 0.5227, 0.0726], ["Hf", 0.2204, 0.011, 0.912], ["Ca", 0.5408, 0.7635, 0.8865], ["Hf", 0.2159, 0.4261, 0.2979], ["Ca", 0.5685, 0.3783, 0.9299], ["Hf", 0.8906, 0.4295, 0.903], ["O", 0.8814, 0.5897, 0.8126], ["O", 0.4201, 0.2151, 0.5976], ["O", 0.155, 0.2468, 0.3386], ["N", 0.6457, 0.2667, 0.542], ["N", 0.9742, 0.0676, 0.3428], ["Hf", 0.415, 0.5279, 0.1134], ["Hf", 0.7981, 0.1071, 0.382], ["N", 0.7579, 0.2595, 0.279], ["O", 0.9677, 0.7769, 0.3678], ["Hf", 0.2388, 0.7253, 0.9071], ["N", 0.0706, 0.6528, 0.9201], ["O", 0.0293, 0.0689, 0.6259], ["Hf", 0.944, 0.9059, 0.2426], ["O", 0.1621, 0.8623, 0.8009], ["O", 0.5837, 0.9781, 0.7484], ["Hf", 0.7449, 0.3778, 0.4294], ["N", 0.1179, 0.5218, 0.4256], ["Hf", 0.5954, 0.294, 0.2111], ["Hf", 0.1222, 0.1181, 0.2077], ["N", 0.4839, 0.2701, 0.3454], ["O", 0.628, 0.9281, 0.0311], ["O", 0.9087, 0.7801, 0.1097], ["N", 0.5874, 0.4677, 0.1724], ["Hf", 0.9084, 0.3777, 0.1807], ["Hf", 0.9769, 0.4477, 0.5211], ["O", 0.714, 0.4442, 0.8176], ["N", 0.0834, 0.4577, 0.1563], ["O", 0.4181, 0.4933, 0.619], ["N", 0.0502, 0.34, 0.9106], ["Hf", 0.9976, 0.7157, 0.7473], ["O", 0.4754, 0.0449, 0.4653], ["O", 0.9114, 0.0048, 0.0818], ["O", 0.9911, 0.2205, 0.1372], ["N", 0.5826, 0.2178, 0.782], ["O", 0.3658, 0.3225, 0.9292], ["O", 0.2857, 0.563, 0.9893], ["O", 0.3701, 0.5243, 0.307], ["Hf", 0.4857, 0.366, 0.503], ["O", 0.2601, 0.644, 0.5645], ["Hf", 0.3675, 0.1958, 0.071], ["Hf", 0.7365, 0.3096, 0.7019], ["O", 0.312, 0.1144, 0.2345], ["O", 0.0415, 0.0849, 0.8755], ["O", 0.7377, 0.0374, 0.5433], ["Hf", 0.614, 0.8816, 0.2033], ["N", 0.8848, 0.246, 0.7741], ["O", 0.4462, 0.9075, 0.2591], ["O", 0.5915, 0.6732, 0.7085], ["O", 0.4181, 0.6949, 0.1775], ["O", 0.1951, 0.1379, 0.0414], ["O", 0.8115, 0.306, 0.0181], ["Hf", 0.0529, 0.1624, 0.4774], ["Hf", 0.3674, 0.2206, 0.7758], ["Hf", 0.4067, 0.8823, 0.4391], ["Hf", 0.5836, 0.0734, 0.8988], ["O", 0.7763, 0.0523, 0.9046], ["N", 0.2326, 0.1016, 0.7472], ["O", 0.1536, 0.6968, 0.1921], ["O", 0.8925, 0.2539, 0.4807], ["N", 0.3982, 0.0837, 0.9184], ["N", 0.662, 0.7097, 0.2383], ["O", 0.3447, 0.868, 0.6075], ["O", 0.89, 0.456, 0.3493], ["N", 0.2841, 0.8615, 0.0112], ["Hf", 0.1907, 0.4122, 0.0067], ["Hf", 0.5255, 0.6228, 0.3296], ["Ca", 0.7742, 0.7869, 0.4455], ["Hf", 0.1233, 0.7087, 0.4456], ["N", 0.5127, 0.7417, 0.4657], ["O", 0.2173, 0.059, 0.483], ["O", 0.1247, 0.9405, 0.2027], ["O", 0.7217, 0.7293, 0.9619], ["N", 0.3109, 0.3637, 0.1413], ["O", 0.2384, 0.349, 0.7391], ["Hf", 0.3421, 0.1726, 0.4033], ["Hf", 0.8189, 0.8796, 0.9773], ["N", 0.7564, 0.9491, 0.2929], ["O", 0.2984, 0.3536, 0.4661], ["Hf", 0.7482, 0.5952, 0.6979], ["Hf", 0.2279, 0.4677, 0.5964], ["Hf", 0.6939, 0.6055, 0.0892], ["Hf", 0.9132, 0.1579, 0.9772], ["O", 0.8474, 0.7199, 0.6221], ["O", 0.0574, 0.55, 0.6513], ["O", 0.5392, 0.5795, 0.9839], ["O", 0.5538, 0.2019, 0.0625]]}, "structure_after_r2scan": {"lattice_angstrom": [[11.268, 0.339, 0.302], [0.339, 11.133, 0.186], [0.302, 0.186, 11.249]], "sites_fractional": [["O", 0.3696, 0.6933, 0.8007], ["Ca", 0.8631, 0.9753, 0.7075], ["Hf", 0.1838, 0.9567, 0.6613], ["Hf", 0.4143, 0.6769, 0.6266], ["Hf", 0.0149, 0.6254, 0.0802], ["Hf", 0.076, 0.2354, 0.7706], ["O", 0.6038, 0.496, 0.4294], ["O", 0.2343, 0.8032, 0.3769], ["O", 0.0729, 0.8128, 0.6203], ["N", 0.8003, 0.4659, 0.5854], ["O", 0.0866, 0.3156, 0.5872], ["O", 0.921, 0.8374, 0.8446], ["Hf", 0.2763, 0.8248, 0.1798], ["Hf", 0.5841, 0.0953, 0.6088], ["N", 0.8587, 0.5191, 0.0702], ["Hf", 0.2395, 0.019, 0.9231], ["Ca", 0.5286, 0.7912, 0.8818], ["Hf", 0.2126, 0.4175, 0.2967], ["Ca", 0.4823, 0.4934, 0.8328], ["Hf", 0.8729, 0.4163, 0.9049], ["O", 0.877, 0.5775, 0.8152], ["O", 0.4291, 0.212, 0.5869], ["O", 0.1249, 0.2608, 0.3355], ["N", 0.6599, 0.2563, 0.5294], ["N", 0.9778, 0.0614, 0.3534], ["Hf", 0.4222, 0.5227, 0.1141], ["Hf", 0.7998, 0.1132, 0.3904], ["N", 0.7747, 0.2685, 0.2807], ["O", 0.9652, 0.7792, 0.3794], ["Hf", 0.2406, 0.7265, 0.9272], ["N", 0.0866, 0.6259, 0.9106], ["O", 0.0305, 0.0714, 0.6412], ["Hf", 0.9414, 0.9074, 0.246], ["O", 0.1767, 0.8732, 0.8248], ["O", 0.5916, 0.9718, 0.7554], ["Hf", 0.748, 0.3826, 0.4276], ["N", 0.1228, 0.5267, 0.4203], ["Hf", 0.6261, 0.2934, 0.1867], ["Hf", 0.1259, 0.1234, 0.2113], ["N", 0.506, 0.2528, 0.3272], ["O", 0.6328, 0.9371, 0.0433], ["O", 0.9058, 0.7757, 0.1189], ["N", 0.5916, 0.4726, 0.174], ["Hf", 0.9169, 0.3735, 0.1796], ["Hf", 0.9759, 0.4431, 0.5104], ["O", 0.6948, 0.4448, 0.8133], ["N", 0.089, 0.4599, 0.1514], ["O", 0.4138, 0.4768, 0.6213], ["N", 0.044, 0.3487, 0.9135], ["Hf", 0.9995, 0.695, 0.7589], ["O", 0.4852, 0.0227, 0.4697], ["O", 0.8945, 0.0014, 0.0876], ["O", 0.9931, 0.2103, 0.1307], ["N", 0.5828, 0.2141, 0.7656], ["O", 0.3639, 0.3267, 0.9212], ["O", 0.3103, 0.552, 0.9735], ["O", 0.3902, 0.496, 0.3425], ["Hf", 0.4794, 0.3719, 0.4715], ["O", 0.2525, 0.6364, 0.5755], ["Hf", 0.3795, 0.2044, 0.0756], ["Hf", 0.7332, 0.3095, 0.7008], ["O", 0.3111, 0.1258, 0.2416], ["O", 0.0545, 0.092, 0.8947], ["O", 0.7468, 0.0168, 0.547], ["Hf", 0.6112, 0.8984, 0.2148], ["N", 0.8803, 0.2551, 0.7879], ["O", 0.433, 0.9048, 0.2588], ["O", 0.5765, 0.6534, 0.7075], ["O", 0.3931, 0.6749, 0.1996], ["O", 0.2104, 0.1526, 0.0464], ["O", 0.7983, 0.2982, 0.0372], ["Hf", 0.0549, 0.1572, 0.482], ["Hf", 0.3736, 0.2219, 0.7716], ["Hf", 0.3822, 0.8818, 0.4387], ["Hf", 0.5929, 0.083, 0.8994], ["O", 0.7845, 0.0435, 0.8945], ["N", 0.2414, 0.1053, 0.7507], ["O", 0.1648, 0.7111, 0.118], ["O", 0.8981, 0.2566, 0.4895], ["N", 0.4089, 0.092, 0.9172], ["N", 0.6487, 0.7209, 0.2235], ["O", 0.335, 0.8556, 0.614], ["O", 0.8995, 0.4548, 0.3452], ["N", 0.3233, 0.8636, 0.0081], ["Hf", 0.1956, 0.4166, 0.9892], ["Hf", 0.5206, 0.6261, 0.3269], ["Ca", 0.7644, 0.8139, 0.4683], ["Hf", 0.1111, 0.7094, 0.4704], ["N", 0.4975, 0.7402, 0.4644], ["O", 0.2277, 0.0505, 0.4834], ["O", 0.1234, 0.9453, 0.1893], ["O", 0.7172, 0.7356, 0.9483], ["N", 0.3178, 0.373, 0.1392], ["O", 0.2316, 0.3556, 0.7441], ["Hf", 0.3683, 0.1601, 0.406], ["Hf", 0.8159, 0.8746, 0.9853], ["N", 0.7566, 0.9589, 0.3015], ["O", 0.2947, 0.3321, 0.4592], ["Hf", 0.747, 0.5983, 0.7006], ["Hf", 0.2242, 0.4578, 0.5906], ["Hf", 0.6893, 0.6099, 0.0808], ["Hf", 0.9048, 0.1488, 0.9806], ["O", 0.8333, 0.7413, 0.6415], ["O", 0.0458, 0.5584, 0.632], ["O", 0.5356, 0.5996, 0.9853], ["O", 0.5627, 0.1887, 0.0616]]}, "run_times": ["r²SCAN and HSE06 on the channel's crystal in our DFT code (8 atoms): 8 s on 16 vCPUs (Intel Xeon).", "melt, quench and vibrations of the glass with PET-MAD, 6 runs (106 atoms): 1,620 to 2,416 s each on 4 vCPUs (AMD EPYC).", "r²SCAN relaxation of the glass in our DFT code, 6 runs (106 atoms): 438 to 1,194 s each on 16 vCPUs (Intel Xeon).", "levels of the glass in our DFT code, once with HSE06 and twice with dielectric-dependent PBE0, 6 runs (106 atoms): 785 to 1,498 s each on 16 vCPUs (Intel Xeon).", "melt and quench of the insulator on the channel with PET-MAD, 10 runs (279 atoms): 1,269 to 1,679 s each on 16 vCPUs (AMD EPYC, Intel Xeon).", "r²SCAN relaxation of the stack in our DFT code, 10 runs (375 atoms): 412 to 892 s each on 16 vCPUs (Intel Xeon)."]}